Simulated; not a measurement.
{"formula": "LaFe2B6", "space_group": "Immm", "property": "Bader charges", "method": {"name": "r²SCAN, with Bader's analysis of the density", "program": "our DFT code", "known_error": "In our tests on over 100 crystals, our DFT code's and VASP's mean charges of an element differed by 0.01 e in the median, and by about 0.3 e at most, in perchlorates, where our DFT code's match a calculation with all the electrons."}, "notes": ["A Bader charge is not an oxidation state: in a salt it's usually smaller, and in an alloy it also counts how the atoms share the space.", "Our own script averages the atoms' charges, and gives any maximum of the density on a bond between two like atoms of a non-metal or metalloid to those atoms.", "Electrons between the atoms, as in an electride, count as an atom's unless the density has a maximum there.", "The remaining notes are on the crystal's structure and ground state.", "r²SCAN puts the magnetic metals Cr, Fe and Co too low in energy beside many of their compounds, so one that has been made can seem unstable, most of all where that element is among its competing phases.", "r²SCAN can give a metal moments that are too large, or that the real one lacks, and can choose the wrong order."], "caution": "The crystal's structure or ground state is in some doubt; see the notes after the results.", "values": {"mean_charges_e": {"La": 1.51, "Fe": 0.56, "B": -0.44}, "mean_basin_volumes_Å3": {"La": 17.2, "Fe": 9.3, "B": 8.2}}, "structure": {"cell": {"a": 3.129, "b": 6.533, "c": 8.307}, "sites": [["La", "2a", 0, 0, 0], ["Fe", "4j", 0.5, 0, 0.3424], ["B", "4h", 0, 0.1384, 0.5], ["B", "8l", 0, 0.2335, 0.3037]], "relaxed_in": "r²SCAN", "starting_structure": "a calculated one from the Alexandria database"}, "ground_state": {"method": "r²SCAN", "program": "our DFT code", "energy_above_hull_meV_per_atom": 97, "magnetic_order": "antiferromagnetic"}, "notes_on_the_results": {"notes": ["The remaining notes are on the crystal's structure and ground state.", "In its magnetic order, a distortion shifts atoms by up to 0.02 Å, which is averaged out in the structure that is given."]}, "run_times": {"this_property": ["Our DFT code, r²SCAN single point with Bader charges (18 atoms, 540 k-points, spin-polarised): 44 s on 16 vCPUs (AMD EPYC)."]}}